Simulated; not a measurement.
{"formula": "Cd2B2O5", "space_group": "P-1", "property": "point defect", "of": {"defect": "Cl on O's site", "site": ["O", "2i", 0.2569, 0.2922, 0.5177]}, "method": {"name": "r²SCAN supercell at one k-point, searched from several starting structures in PBEsol, corrected for its size, and set against HSE06's band edges", "program": "VASP 6.6.1, with our DFT code for the band edges and the permittivity, and pydefect 0.10.1 for the correction"}, "notes": ["Charges from +1 to −1 were calculated, in a supercell of 90 atoms whose images lie 9.5 Å apart. There, at one mean-value k-point, away from Γ, VASP relaxed eleven defect structures with PBEsol, and then, with r²SCAN, the best at each charge that the defect held. A relaxation stops, often at its first step in the second functional, once it is predicted to gain under 4 meV more in the first or 8 meV in the second, and that gain is counted. One that runs out of steps may have up to 50 meV left. The size correction (after Kumagai and Oba) uses a static permittivity of 7.3 to 11.0 by axis. Of three sites it is on the one that is lowest at a charge of +1, by 0.30 and 0.91 eV in PBEsol. Its other charges were started only there, and on another site its levels may differ. Of the five sites that O has, only three were calculated.", "Only the nearest neighbours are listed, so longer bonds may be left out.", "The remaining notes are on the crystal's structure and ground state.", "The gap in r²SCAN is typically 20 to 30% too narrow, by our tests."], "caution": "Some of these results are doubtful; see the notes after them.", "structure": {"cell": {"a": 3.45, "b": 6.372, "c": 9.965, "alpha": 105.72, "beta": 90.78, "gamma": 91.82}, "sites": [["Cd", "2i", 0.2257, 0.3473, 0.0924], ["Cd", "2i", 0.2495, 0.7764, 0.6255], ["B", "2i", 0.3227, 0.8745, 0.1813], ["B", "2i", 0.3284, 0.3274, 0.656], ["O", "2i", 0.2007, 0.0802, 0.1981], ["O", "2i", 0.2569, 0.2922, 0.5177], ["O", "2i", 0.2713, 0.705, 0.0645], ["O", "2i", 0.2737, 0.524, 0.7495], ["O", "2i", 0.4767, 0.1527, 0.6999]], "relaxed_in": "r²SCAN", "starting_structure": "a measured one from the Crystallography Open Database"}, "values": {"stable_charges": null, "transition_levels": null, "formation_energy_with_fermi_level_at_valence_band_top_eV": null, "formation_energy_with_fermi_level_in_mid_gap_eV": null}, "ground_state": {"method": "r²SCAN", "program": "our DFT code", "energy_above_hull_meV_per_atom": 0, "magnetic_order": "none"}, "notes_on_the_results": {"notes": ["The band edges are HSE06's, by our DFT code, 4.4 eV apart. Aligned by the mean electrostatic potential, HSE06's valence-band top lies 0.82 eV below r²SCAN's, and its conduction-band bottom 0.38 eV above r²SCAN's, whose gap is 3.16 eV with the supercell's settings. Unless it is said below, a deep level stays put while those edges move, so its depth changes by that edge's shift.", "The defect's levels aren't settled, since at a charge of −1 the whole cell rearranged. Started from the same rearrangement, the perfect supercell gains nothing that matters in PBEsol, so the rearrangement is the defect's own, and reaches too far for this cell.", "The study goes on without counting those runs of the defect, so none of the numbers below is settled. That leaves no calculated state at a charge of −1, though one there may be stable. It may lie far lower, so any formation energy below may be far too high, and any charge beyond those that were calculated is a guess. As the Fermi level rises through the gap, the defect's charge goes from +1 to 0. (+1/0) is shallow: no deeper state of its electron was found, and a hydrogen-like model with a calculated band mass of 0.44 free-electron masses binds it by roughly 0.076 eV.", "At a charge of +1, it has 1 B at 1.85 Å and 2 Cd at 2.48 to 2.58 Å, where O had 1 B at 1.35 Å and 2 Cd at 2.21 Å, and lies 0.5 Å off the site.", "Formation energy, not settled: 2.50 eV with the Fermi level in mid-gap (0.32 eV at the valence-band top and 4.60 eV at the conduction-band bottom), under the conditions of growth that favour the defect most, with chemical potentials, counted from the elements at 0 K, of −2.74 eV for Cl and −2.63 eV for O, in equilibrium with elemental Cd, solid Cd₃(BO₃)₂ from the Materials Project and solid Cd₃B₇O₁₃Cl (structure by analogy).", "At a charge of −1 at least one starting structure didn't settle, or rearranged the whole cell, and is left out. At a charge of −1 the extra electrons spread widely from each of the search's usual starting structures that settled in PBEsol, whose conduction band lies too low. So three distorted starting structures were relaxed again at a k-point where that band lies 0.98 eV higher. The lowest structure that kept those electrons localised is the best at that charge back at the usual k-point, but its distortion reaches too far for this cell. A DX centre isn't ruled out.", "These further numbers aren't settled. A state at a charge of −1 isn't counted, since the whole cell rearranged. If it is counted, then by r²SCAN's own states, at +1 and −1, (+1/−1) lies 0.22 eV below the conduction-band bottom."], "on_the_method": {"known_error": "Twenty donors' levels were 0.15 eV from measured ones on average, but the seven deeper than 0.1 eV were 0.4 off and the worst 1.4; formation energies were 0.5 eV off for Schottky and Frenkel pairs, nearly all in halides, and a like calculation of neutral oxygen vacancies was 0.8 eV off."}}, "run_times": {"this_property": ["Our DFT code, r²SCAN single point (18 atoms, 48 k-points): 14 s on 4 vCPUs (Intel Xeon 6975P-C).", "Our DFT code, HSE06 single point with band energies (18 atoms, 30 k-points, bands at 1 k-point): 91 s on 16 vCPUs (Intel Xeon).", "Our DFT code, r²SCAN single point with band energies (18 atoms, 96 k-points, bands at 4 k-points): 32 s on 4 vCPUs (Intel Xeon 6975P-C).", "Our DFT code, r²SCAN DFPT Γ-point phonons, permittivity and Born charges with their ground state (18 atoms, 48 k-points, further k-points of its own for the field's response): 6 s on one H100 GPU.", "pydefect, finite-size charge corrections, 15 runs: 1 to 5 s each on 4 vCPUs (AMD EPYC), summing to 32 s.", "Its runs, timed or not, include those on the perfect crystal, and any on an element, but not those behind its hull of competing phases."]}}